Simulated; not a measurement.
{"formula": "Sr5Au2Bi5", "space_group": "C2/m", "property": "relaxed structure and formation energy", "method": {"name": "r²SCAN+rVV10", "program": "our DFT code"}, "notes": ["A learned potential took the relaxation's first steps, and DFT finished it. No distortion of lower symmetry was looked for, except any that an order of spins or orbitals brings, so the crystal may be unstable against one.", "The values with spin–orbit coupling rest on a further run, with no atom moved. All the others leave it out. In our tests on six compounds, our DFT code and VASP differed by 0.01 eV per atom on average in the coupling's effect on the formation energy.", "The hull is built from a list of measured and predicted phases of these elements, in the same method. Most of those were relaxed by a learned potential and then loosely by DFT, which in a few left the potential's cell as it was.", "In our tests the cohesive energies of 22 transition metals missed by 0.4 eV per atom on average, and a compound carries its elements' errors in proportion.", "Without spin–orbit coupling, which lowers free atoms of Tl, Pb, Bi and Po, the cohesive energy is too high.", "The states at the Fermi level are averaged over about 0.1 eV.", "A label such as Sr1 counts that element's sites, in the structure's order.", "The formation energy is relative to fcc Sr (ferromagnetic in r²SCAN+rVV10, unlike the real metal; the moments lower that metal by about 8 meV per Sr atom), fcc Au and rhombohedral Bi.", "Our list of phases has no other structure of this formula, so none was compared."], "values": {"formation_energy_eV_per_atom": -0.893, "energy_above_hull_meV_per_atom": 32, "cohesive_energy_eV_per_atom": 3.4, "band_gap_eV": 0.0, "states_at_fermi_level_per_eV_per_atom": 0.36, "unenhanced_sommerfeld_coefficient_mJ_per_K2_per_mol_of_atoms": 0.85, "density_g_per_cm3": 7.96, "volume_Å3_per_atom": 32.64, "magnetic_order": "none", "formation_energy_with_spin_orbit_eV_per_atom": -0.883, "band_gap_with_spin_orbit_eV": 0.0, "states_at_fermi_level_with_spin_orbit_per_eV_per_atom": 0.39, "dimensions_of_bonding": 3, "is_polar": false, "nearest_neighbours_Å": {"Au–Bi": 2.82, "Bi–Bi": 3.21, "Sr–Au": 3.38, "Sr–Bi": 3.4}, "neighbours": {"Sr1": "4 Au at 3.38 Å and 6 Bi (2 at 3.50 and 4 at 3.61 Å)", "Sr2": "3 Au (2 at 3.40 and 1 at 3.60 Å), 7 Bi at 3.40 to 3.63 Å and 1 Sr at 3.91 Å", "Sr3": "7 Bi (3 at 3.41, 2 at 3.49 and 2 at 3.90 Å), 1 Au at 3.52 Å and 1 Sr at 3.91 Å", "Au": "3 Bi (1 at 2.82 and 2 at 2.83 Å) and 6 Sr at 3.38 to 3.60 Å", "Bi1": "2 Bi at 3.21 Å (180° apart) and 8 Sr (4 at 3.63 and 4 at 3.90 Å)", "Bi2": "2 Au at 2.83 Å (113° apart), 1 Bi at 3.21 Å and 6 Sr at 3.40 to 3.51 Å", "Bi3": "1 Au at 2.82 Å and 7 Sr at 3.41 to 3.61 Å"}, "lowest_mixture_of_other_formulas": [{"formula": "SrAuBi", "space_group": "P6_3/mmc", "share_of_atoms": 0.5, "formation_energy_eV_per_atom": -0.83}, {"formula": "Sr11Bi10", "space_group": "I4/mmm", "share_of_atoms": 0.404, "formation_energy_eV_per_atom": -1.06, "structure_is_from": "the Materials Project"}, {"formula": "Sr2Bi3", "space_group": "Pnna", "share_of_atoms": 0.096, "formation_energy_eV_per_atom": -0.855, "structure_is_from": "the Materials Project"}], "energy_above_that_mixture_meV_per_atom": 32}, "structure": {"cell": {"a": 17.237, "b": 4.735, "c": 12.807, "beta": 131.46}, "sites": [["Sr", "2a", 0, 0, 0], ["Sr", "4i", 0.1066, 0, 0.4093], ["Sr", "4i", 0.1929, 0, 0.8153], ["Au", "4i", 0.3616, 0, 0.7499], ["Bi", "2d", 0, 0.5, 0.5], ["Bi", "4i", 0.2545, 0, 0.3214], ["Bi", "4i", 0.4326, 0, 0.1411]], "relaxed_in": "r²SCAN+rVV10", "before_relaxation": {"source": "a calculated one from the Alexandria database", "space_group": "C2/m", "cell": {"a": 17.46, "b": 4.847, "c": 12.811, "beta": 131.22}, "sites": [["Sr", "2a", 0, 0, 0], ["Sr", "4i", 0.1091, 0, 0.411], ["Sr", "4i", 0.1954, 0, 0.8191], ["Au", "4i", 0.3619, 0, 0.7557], ["Bi", "2d", 0, 0.5, 0.5], ["Bi", "4i", 0.2549, 0, 0.3197], ["Bi", "4i", 0.4362, 0, 0.1528]]}}, "notes_on_the_results": {"notes": ["No moments survive from a start with parallel spins."], "on_the_method": {"known_error": "On compounds with a large volume per atom in our tests, it missed measured formation enthalpies by 0.06 eV per atom and volumes by 1.7% on average. Its competing phases and elements may have used any of our builds. Put on one zero, their energies agreed within 0.13 meV per atom in nine of ten, but about one magnetic run in fifty ended in another state."}}, "run_times": {"relaxation_and_ground_state": ["The learned potential PET-MAD, first guess at the structure, which DFT may not use (12 atoms): 12 s on 4 vCPUs (AMD EPYC).", "Our DFT code, r²SCAN+rVV10 single point (12 atoms, 24 k-points, spin-polarised): 27 s on 4 vCPUs (AMD EPYC).", "Our DFT code, r²SCAN+rVV10 single point, 3 runs (12 atoms): from 8 s (80 k-points, light settings) to 18 s (288 k-points) on 16 vCPUs (AMD EPYC), summing to 36 s.", "Our DFT code, r²SCAN+rVV10 relaxation (12 atoms, 120 k-points, 7 steps): 25 s on 16 vCPUs (AMD EPYC).", "Our DFT code, r²SCAN+rVV10 single point with band energies (12 atoms, 120 k-points, bands at 168 k-points): 28 s on 16 vCPUs (AMD EPYC).", "Our DFT code, r²SCAN+rVV10 single point with density of states (12 atoms, 60 k-points, 480-point k-mesh for the density of states): 33 s on 16 vCPUs (Intel Xeon).", "Our DFT code, r²SCAN+rVV10+SOC single point with density of states (12 atoms, 60 k-points, 480-point k-mesh for the density of states): 62 s on 16 vCPUs (AMD EPYC).", "Together these used 52 vCPU-minutes."]}}